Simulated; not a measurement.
{"formula": "GaSnF5", "space_group": "Immm", "property": "band gap under pressure", "method": {"name": "r²SCAN, from cells of slightly less and more volume with the shape and atoms relaxed, at 0 K", "program": "dft", "known_error": "In our tests of r²SCAN on nine mostly stiff crystals without moments, the gap's dE/d ln V was on average 1.0 eV from the measured one and its dE/dP 7 meV per GPa, though a soft crystal's error per GPa can be many times that."}, "notes": ["The slopes leave out spin–orbit coupling, which can change them.", "The remaining notes are on the crystal's structure and ground state.", "The gap of a halide in r²SCAN is typically 25 to 35% too narrow, by our tests."], "caution": "The crystal's structure or ground state is in some doubt; see the notes after the results.", "values": {"gap_slope_with_pressure_meV_per_GPa": -65.9, "gap_slope_with_log_volume_eV": 5.05, "least_direct_gap_slope_with_log_volume_eV": 2.93, "hydrostatic_bulk_modulus_GPa": 76.7}, "structure": {"cell": {"a": 3.898, "b": 6.781, "c": 8.317}, "sites": [["Ga", "2a", 0, 0, 0], ["Sn", "2c", 0.5, 0.5, 0], ["F", "2b", 0, 0.5, 0.5], ["F", "4g", 0, 0.2814, 0], ["F", "4i", 0, 0, 0.2223]], "relaxed_in": "r²SCAN", "starting_structure": "a calculated one from the Alexandria database"}, "ground_state": {"method": "r²SCAN", "program": "dft", "energy_above_hull_meV_per_atom": 73, "band_gap_eV": 3.46, "band_gap_with_spin_orbit_eV": 3.43, "magnetic_order": "none"}, "notes_on_the_results": {"notes": ["With 2% less and more volume (steps of 0.02 in ln V), and the shape and atoms relaxed, the pressure changes by +1.60 and −1.47 GPa, which is a bulk modulus of 76.7 GPa. Each 1% of volume changes a by 0.16%, b by 0.58% and c by 0.26%.", "The r²SCAN gap changes by −103 meV when squeezed and by +99 meV when stretched, so dE/d ln V is 5.05 eV and dE/dP is −65.9 meV per GPa.", "The least direct gap changes by −60 meV when squeezed and by +57 meV when stretched, so its dE/d ln V is 2.93 eV and its dE/dP is −38.3 meV per GPa.", "The remaining notes are on the crystal's structure and ground state.", "Another structure of this formula, one from Alexandria in space group C2/c, lies 52 meV per atom below the crystal."]}, "run_times": {"this_property": ["r²SCAN relaxation in a fixed cell, 8 runs (7 atoms, 360 k-points): from 6 s (1 step) to 10 s (4 steps) on 16 vCPUs (AMD EPYC), summing to 58 s.", "r²SCAN single point with band energies, 3 runs (7 atoms, 96 k-points, bands at 55 k-points): 8 s each on 4 vCPUs (AMD EPYC), summing to 24 s.", "Together these used 17 vCPU-minutes."]}}